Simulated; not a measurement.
{"formula": "Ba(AsF6)2", "space_group": "P1", "property": "point defect", "of": {"defect": "Eu on Ba's site"}, "method": {"name": "r²SCAN+rVV10 supercell at one k-point, searched from several starting structures in PBEsol, corrected for its size, and set against HSE06's band edges", "program": "VASP 6.6.1, with our DFT code for the band edges and the permittivity, and pydefect 0.10.1 for the correction", "known_error": "Levels of a 4f shell weren't checked against measurement, but in r²SCAN Eu's lay 1.1 and 2.9 eV nearer the valence band, in two crystals, than an empirical model of spectra puts them; formation energies were 0.5 eV off for Schottky and Frenkel pairs, nearly all in halides, and a like calculation of neutral oxygen vacancies was 0.8 eV off."}, "notes": ["Charges from +3 to −3 were calculated, in a supercell of 60 atoms whose images lie 9.8 Å apart. There, at one mean-value k-point, away from Γ, VASP relaxed 27 defect structures with PBEsol, and then, with r²SCAN+rVV10, the best at each charge that the defect held. A relaxation stops, often at its first step in the second functional, once it is predicted to gain under 4 meV more in the first or 8 meV in the second, and that gain is counted. One that runs out of steps may have up to 50 meV left. The size correction (after Kumagai and Oba) uses a static permittivity of 3.8 to 4.9 by axis.", "Each charge's spin was set by Hund's rule. Only the nearest neighbours are listed, so longer bonds may be left out.", "The remaining notes are on the crystal's structure and ground state.", "The gap of a halide in r²SCAN+rVV10 is typically 25 to 35% too narrow, by our tests."], "caution": "Some of these results are doubtful; see the notes after them.", "values": {"stable_charges": null, "transition_levels": null, "formation_energy_with_fermi_level_at_valence_band_top_eV": null, "formation_energy_with_fermi_level_in_mid_gap_eV": null}, "structure": {"cell": {"a": 4.907, "b": 5.307, "c": 9.556, "alpha": 76.6, "beta": 74.54, "gamma": 62.52}, "sites": [["Ba", "1a", 0, 0, 0], ["As", "1a", 0.4859, 0.5433, 0.2646], ["As", "1a", 0.9002, 0.6747, 0.7371], ["F", "1a", 0.0508, 0.512, 0.9065], ["F", "1a", 0.1001, 0.8836, 0.7138], ["F", "1a", 0.0845, 0.7476, 0.2861], ["F", "1a", 0.2105, 0.407, 0.652], ["F", "1a", 0.4546, 0.4612, 0.0965], ["F", "1a", 0.4509, 0.2412, 0.3538], ["F", "1a", 0.5191, 0.8523, 0.1496], ["F", "1a", 0.5228, 0.6446, 0.4104], ["F", "1a", 0.5892, 0.9331, 0.8489], ["F", "1a", 0.6913, 0.4653, 0.7942], ["F", "1a", 0.7356, 0.8453, 0.5885], ["F", "1a", 0.8889, 0.3548, 0.2093]], "relaxed_in": "r²SCAN+rVV10", "starting_structure": "a guess, made by putting other elements into another crystal's structure, and relaxing or resizing it with learned potentials"}, "ground_state": {"method": "r²SCAN+rVV10", "program": "our DFT code", "energy_above_hull_meV_per_atom": 0, "magnetic_order": "none"}, "notes_on_the_results": {"notes": ["The band edges are HSE06's, by our DFT code, 8.1 eV apart. Aligned by the mean electrostatic potential, HSE06's valence-band top lies 1.18 eV below r²SCAN+rVV10's, and its conduction-band bottom 0.56 eV above r²SCAN+rVV10's, whose gap is 6.32 eV with the supercell's settings. Unless it is said below, a deep level stays put while those edges move, so its depth changes by that edge's shift.", "The defect's levels aren't settled, since at a charge of −3 a run didn't finish or didn't settle.", "The study goes on without counting those runs of the defect, so none of the numbers below is settled. That leaves no calculated state at a charge of −3, though one there may be stable. It may lie far lower, so any formation energy below may be far too high, and any charge beyond those that were calculated is a guess. As the Fermi level rises through the gap, the defect's charge goes from +1 to 0, then −2. (+1/0) lies 3.85 eV above the valence-band top and 4.21 eV below the conduction-band bottom. (0/−2) lies 6.57 eV above the valence-band top and 1.49 eV below the conduction-band bottom. It takes more than one electron at once (negative U), and there the charge −1 lies 0.58 eV higher. A missing state could only deepen the donor level.", "At a charge of +1, with six unpaired electrons and 98% of the atoms' spin on one Eu, it has 12 F at 2.42 to 2.79 Å, where Ba had 12 F at 2.76 to 2.95 Å. At a charge of 0, with seven unpaired electrons and 99% of the atoms' spin on one Eu, it has 12 F at 2.61 to 2.86 Å, where Ba had 12 F at 2.76 to 2.95 Å. At a charge of −2, with seven unpaired electrons and 97% of the atoms' spin on one Eu, it has 10 F at 2.24 to 2.90 Å, where Ba had 12 F at 2.76 to 2.95 Å (of which 2 F are now 3.28 to 3.40 Å away), and lies 0.4 Å off the site, and one F atom has moved 1.0 Å off its site.", "Formation energy, not settled: 0.30 eV with the Fermi level in mid-gap (−3.55 eV at the valence-band top and −2.67 eV at the conduction-band bottom), under the conditions of growth that favour the defect most, with chemical potentials, counted from the elements at 0 K, of −10.08 eV for Eu and −10.49 eV for Ba, in equilibrium with solid AsF₅ from the Materials Project, solid EuF₃ (structure by analogy) and solid Ba(AsF₃)(AsF₆)₂ (structure by analogy). Where the energy is below zero, the defect would form until it had moved the Fermi level.", "At a charge of +1 the defect can capture an electron from the conduction-band bottom, which frees 4.21 eV. Its luminescence isn't settled, since its levels aren't, so these numbers are only for information. The atoms then move, by 3.6 amu^½ Å in mass-weighted distance, and give 1.15 eV to phonons, so the emission peaks at 3.05 eV. Of that relaxation, 0.51 eV is the correction for the cell's size, mostly for the ions' polarisation beyond it. The motion and its forces are only those within the cell. By the forces that set off that motion, the phonons' mean energy is 49 meV, and so the Huang–Rhys factor is 24. That makes the band 0.56 eV wide at half its height in the cold, and 0.65 eV at 300 K. The two states' parabolas cross 2.0 eV up, which is the classical barrier to capture without light. Any error in HSE06's gap passes into these energies.", "At a charge of −2 at least one starting structure didn't settle, or rearranged the whole cell, and is left out. Where Eu has a partly filled d or f shell, its levels are less sure, since r²SCAN misplaces such a shell. Spin–orbit coupling is left out, though it is strong in the f shell of Eu."]}, "run_times": {"this_property": ["Our DFT code, r²SCAN single point (15 atoms, 60 k-points): 22 s on 4 vCPUs (AMD EPYC).", "Our DFT code, r²SCAN single point (15 atoms, 192 k-points): 12 s on 16 vCPUs (AMD EPYC).", "Our DFT code, r²SCAN single point with band energies, 2 runs (15 atoms, 60 k-points): 9 s (bands at 52 k-points) and 17 s (bands at 176 k-points) on 16 vCPUs (AMD EPYC).", "Our DFT code, HSE06 single point with band energies (15 atoms, 24 k-points, bands at 2 k-points): 84 s on 16 vCPUs (AMD EPYC).", "Our DFT code, r²SCAN single point with band energies (15 atoms, 96 k-points, bands at 4 k-points): 11 s on 16 vCPUs (AMD EPYC).", "Our DFT code, r²SCAN DFPT Γ-point phonons, permittivity and Born charges with their ground state (15 atoms, 60 k-points, further k-points of its own for the field's response): 45 s on 16 vCPUs (AMD EPYC).", "pydefect, finite-size charge corrections, 28 runs: 1 to 3 s each on 4 vCPUs, summing to 61 s.", "Its runs, timed or not, include those on the perfect crystal, and any on an element, but not those behind its hull of competing phases."]}}